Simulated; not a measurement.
{"formula": "La2YIn3Te6", "space_group": "C2/m", "property": "relaxed structure and formation energy", "method": {"name": "r²SCAN+rVV10", "program": "dft"}, "notes": ["A learned potential took the relaxation's first steps, and DFT finished it. No distortion of lower symmetry was looked for, except any that an order of spins or orbitals brings, so the crystal may be unstable against one.", "The values with spin–orbit coupling rest on a further run, with no atom moved. All the others leave it out.", "The hull is built from a list of measured and predicted phases of these elements, in the same method. Most of those were relaxed by a learned potential and then loosely by DFT, which in a few left the potential's cell as it was.", "In our tests the cohesive energies of 22 transition metals missed by 0.4 eV per atom on average, and a compound carries its elements' errors in proportion.", "A label such as In1 counts that element's sites, in the structure's order.", "Our list of phases has no other structure of this formula, so none was compared."], "caution": "Some of these results are doubtful; see the notes after them.", "values": {"formation_energy_eV_per_atom": -1.189, "energy_above_hull_meV_per_atom": 84, "cohesive_energy_eV_per_atom": 4.17, "band_gap_eV": 0.34, "gap_is_direct": false, "least_direct_gap_eV": 0.93, "density_g_per_cm3": 5.77, "volume_Å3_per_atom": 35.41, "magnetic_order": "none", "formation_energy_with_spin_orbit_eV_per_atom": -1.18, "band_gap_with_spin_orbit_eV": 0.29, "least_direct_gap_with_spin_orbit_eV": 0.88, "dimensions_of_bonding": 3, "is_polar": false, "nearest_neighbours_Å": {"Y–Te": 3.1, "La–Te": 3.22, "In–Te": 3.37}, "neighbours": {"La": "6 Te (4 at 3.22 and 2 at 3.23 Å) [LaTe₆ octahedron]", "Y": "6 Te (4 at 3.10 and 2 at 3.12 Å) [YTe₆ octahedron]", "In1": "6 Te (4 at 3.37 and 2 at 3.46 Å) [InTe₆ octahedron, angles 81 to 99°]", "In2": "6 Te (4 at 3.37 and 2 at 3.46 Å) [InTe₆ octahedron, angles 81 to 98°]", "Te1": "1 Y at 3.12 Å, 2 La at 3.23 Å and 3 In (2 at 3.37 and 1 at 3.46 Å)", "Te2": "1 Y at 3.10 Å, 2 La at 3.22 Å and 3 In (2 at 3.37 and 1 at 3.46 Å)"}, "lowest_mixture_of_other_formulas": [{"formula": "LaInTe2", "space_group": "Amm2", "share_of_atoms": 0.667, "formation_energy_eV_per_atom": -1.328, "structure_is_from": "Alexandria"}, {"formula": "Y2Te3", "space_group": "Fddd", "share_of_atoms": 0.208, "formation_energy_eV_per_atom": -1.685, "structure_is_from": "the Materials Project"}, {"formula": "In4Te3", "space_group": "Pnnm", "share_of_atoms": 0.097, "formation_energy_eV_per_atom": -0.377, "structure_is_from": "the Materials Project"}, {"formula": "In", "share_of_atoms": 0.028}], "energy_above_that_mixture_meV_per_atom": 84}, "structure": {"cell": {"a": 7.831, "b": 13.547, "c": 8.423, "beta": 108.02}, "sites": [["La", "4g", 0, 0.3336, 0], ["Y", "2a", 0, 0, 0], ["In", "2d", 0, 0.5, 0.5], ["In", "4h", 0, 0.1684, 0.5], ["Te", "4i", 0.2449, 0, 0.7694], ["Te", "8j", 0.2364, 0.1609, 0.2265]], "relaxed_in": "r²SCAN+rVV10", "before_relaxation": {"source": "a calculated one from the Alexandria database", "space_group": "C2/m", "cell": {"a": 7.895, "b": 13.664, "c": 8.512, "beta": 108}, "sites": [["La", "4g", 0, 0.3337, 0], ["Y", "2a", 0, 0, 0], ["In", "2d", 0, 0.5, 0.5], ["In", "4h", 0, 0.1685, 0.5], ["Te", "4i", 0.2466, 0, 0.7731], ["Te", "8j", 0.2357, 0.1612, 0.2236]]}}, "notes_on_the_results": {"notes": ["With a gap as narrow as this crystal's, r²SCAN+rVV10 can put the wrong valley lowest, as it does in Ge.", "Through its 6 Te, La shares edges with 3 La, 3 Y and 6 In, and corners with 6 In. Through its 6 Te, Y shares edges with 6 La and 6 In, and corners with 6 In. Through its 6 Te, each In shares edges with 4 La, 2 Y and 6 In, and corners with 4 La and 2 Y.", "The formation energy is relative to double hcp La, hcp Y (ferromagnetic in r²SCAN+rVV10, unlike the real metal; the moments lower that metal by about 40 meV per Y atom), fcc In and trigonal Te.", "No moments survive from a start with parallel spins.", "The band gap is indirect, from the zone-boundary point k = (0, 0, 0.5) to the zone-boundary point k = (0.5, 0.5, −0.5). The least direct gap lies at the zone-boundary point k = (0, 0, 0.5). Here k is in the reciprocal axes of the conventional cell.", "In r²SCAN+rVV10, a gap as narrow as this crystal's is often half the real one, or less."], "on_the_method": {"known_error": "On compounds with a large volume per atom in our tests, it missed measured formation enthalpies by 0.06 eV per atom and volumes by 1.7% on average. Its competing phases and elements may have used any of our builds. Put on one zero, their energies agreed within 0.13 meV per atom in nine of ten, but about one magnetic run in fifty ended in another state."}}, "run_times": {"relaxation_and_ground_state": ["The learned potential PET-MAD, first guess at the structure, which DFT may not use (12 atoms): 12 s on 4 vCPUs (AMD EPYC).", "r²SCAN+rVV10 single point, 2 runs (12 atoms): 14 s (30 k-points) and 20 s (3×3×3 k-mesh, spin-polarised) on 4 vCPUs (AMD EPYC).", "r²SCAN+rVV10 single point (12 atoms, 128 k-points): 12 s on 16 vCPUs (AMD EPYC).", "r²SCAN+rVV10 relaxation, 2 runs (12 atoms): 11 s (100 k-points, 2 steps) and 18 s (45 k-points, 6 steps) on 16 vCPUs (AMD EPYC).", "r²SCAN+rVV10 single point with band energies, 2 runs (12 atoms, 63 k-points): 9 s (bands at 12 k-points) and 16 s (bands at 85 k-points) on 16 vCPUs (AMD EPYC).", "r²SCAN+rVV10+SOC single point with band energies (12 atoms, 30 k-points, bands at 11 k-points): 19 s on 16 vCPUs (AMD EPYC).", "Together these used 26 vCPU-minutes."]}}